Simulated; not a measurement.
{"formula": "PrNi4B", "space_group": "P6/mmm", "property": "pair of antisites", "of": {"defect": "B and Ni on each other's sites", "charge": 0}, "method": {"name": "r²SCAN supercell, relaxed in a fixed cell", "program": "our DFT code", "known_error": "It wasn't checked against measurement; in our tests larger cells changed it by up to 0.52 eV, and may change it by more where the two atoms aren't neighbours or leave their sites."}, "notes": ["Two nearby atoms of unlike elements, from among B, Ni and Pr, were exchanged in a supercell of 96 atoms that repeats every 10.1 Å, and all atoms were relaxed in the fixed cell.", "An element's sites are numbered in the order in which the structure lists them.", "The remaining notes are on the crystal's structure and ground state.", "Pr is calculated as trivalent, with its 4f electrons held in the core, so their moment and levels are left out. Its PAW file is pslibrary's, regenerated with an added f projector that was set by agreement with VASP."], "caution": "Some of these results are doubtful; see the notes after them.", "values": {"energy_to_exchange_two_nearby_atoms_eV": 1.51}, "structure": {"cell": {"a": 5.056, "c": 6.917}, "sites": [["Pr", "1a", 0, 0, 0], ["Pr", "1b", 0, 0, 0.5], ["Ni", "2c", "1/3", "2/3", 0], ["Ni", "6i", 0.5, 0, 0.2938], ["B", "2d", "1/3", "2/3", 0.5]], "relaxed_in": "r²SCAN", "starting_structure": "a calculated one from the Materials Project"}, "ground_state": {"method": "r²SCAN", "program": "our DFT code", "energy_above_hull_meV_per_atom": 0, "magnetic_order_without_4f_moments": "none"}, "notes_on_the_results": {"notes": ["Those differ slightly, which adds to the error of any difference between the runs, and can by itself fail a check.", "The cheapest pair that stays exchanged is B–Ni2 (2.04 Å), whose exchange takes 1.51 eV.", "The mean distance to the atoms that were nearest to each site goes from 2.04 to 2.37 Å with Ni on B's site (1 B and 5 Ni, which end at 1.91 to 2.71 Å) and from 2.04 to 1.89 Å with B on Ni2's site (1 Ni and 1 B). Those atoms are each site's nearest before the swap, and needn't be so afterwards. The distances that shorten by 0.4 Å or more, to under 3.6 Å, are 1 B–Ni from 2.50 to 1.92 Å, 2 B–Ni from 2.53 to 2.06 Å, 1 B–Ni from 2.92 to 2.14 Å, 1 Ni–Ni from 3.46 to 2.67 Å and 2 Ni–Ni from 4.12 to 3.38 Å. In all, 1 B and 1 Ni move by 0.7 to 0.8 Å.", "The final run's finer k-points lowered the swap's energy by 0.09 eV, which is included. A learned potential (PET-OMat) gave DFT its first guesses, and found no other low minimum by pushing the atoms around this pair, leaving aside any in which it goes back. Also relaxed: B–Ni1 (3.46 Å), 0.76 eV higher; Ni1–Pr1 (5.84 Å) from a pushed guess, 3.09 eV higher; Ni1–Pr1 (5.84 Å) from its first guess, 3.21 eV higher. Part of that comparison is only on the relaxation's coarser k-points. Ni1–Pr1 (2.92 Å), B–Pr2 (2.92 Å) and Ni2–Pr1 (3.24 Å) don't count, since on relaxing one of the two atoms goes back to its own site. Further pairs were relaxed only with that potential, which puts Ni1–Pr2 (4.53 Å), Ni2–Pr2 (2.90 Å), Ni2–Pr1 (4.83 Å) and 3 more higher, though it can misrank them."]}, "run_times": {"this_property": ["The learned potential PET-OMat, relaxations of a supercell with an antisite pair, 2 runs (96 atoms): 41 s (4 defect positions) and 54 s (8 defect positions) on 16 vCPUs.", "Our DFT code, r²SCAN relaxation in a fixed cell, 11 runs (96 atoms, 18 k-points): from 49 s (4 steps) to 5.7 min (17 steps) on 16 vCPUs, summing to 26 min.", "Our DFT code, r²SCAN single point, 17 runs: from 6 s (12 atoms, 1,440 k-points) to 24 min (96 atoms, 180 k-points, spin-polarised) on 16 vCPUs, summing to 95 min.", "Our DFT code, r²SCAN single point (12 atoms, 144 k-points): 6 s on 4 vCPUs (AMD EPYC).", "Our DFT code, r²SCAN single point (96 atoms, 18 k-points, spin-polarised): 11 min on 16 vCPUs (AMD EPYC).", "Our DFT code, r²SCAN relaxation in a fixed cell, with its SCF unconverged (96 atoms, 18 k-points, spin-polarised): 21 min on 16 vCPUs (AMD EPYC).", "Our DFT code, r²SCAN relaxation in a fixed cell (96 atoms, 18 k-points, spin-polarised, 6 steps): 2.6 h on 32 vCPUs (Intel Xeon).", "Together these used 125 vCPU-hours.", "Its runs, timed or not, include those on the perfect crystal."]}}